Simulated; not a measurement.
{"formula": "Ag9GaSe6", "space_group": "P2_13", "property": "electric field gradients and quadrupole couplings", "method": {"name": "r²SCAN", "program": "dft", "known_error": "In our tests on 74 crystals, 83 quadrupole couplings of various elements lay typically 10% from the measured ones, and within 25% four times in five, though small ones can be far off."}, "notes": ["The gradients are for atoms at rest. Vzz is the tensor's principal value of largest size. A coupling is the size of eQVzz/h, for the isotope's tabulated quadrupole moment Q (Stone, IAEA, INDC(NDS)-0833, 2021). A site's number counts its element's sites in the structure's order.", "The remaining notes are on the crystal's structure and ground state.", "r²SCAN puts Cu's and Ag's filled d levels too high, so such a compound's gap is typically 0.6 to 1.1 eV too narrow, and can close."], "structure": {"cell": {"a": 11.186}, "sites": [["Ag", "12b", 0.0175, 0.0224, 0.2187], ["Ag", "12b", 0.0742, 0.8833, 0.6793], ["Ag", "12b", 0.0816, 0.617, 0.7107], ["Ga", "4a", 0.7422, 0.7422, 0.7422], ["Se", "4a", 0.2243, 0.2243, 0.2243], ["Se", "4a", 0.6196, 0.6196, 0.6196], ["Se", "4a", 0.9861, 0.9861, 0.9861], ["Se", "12b", 0.115, 0.1236, 0.6501]], "relaxed_in": "r²SCAN", "starting_structure": "a measured one from the Crystallography Open Database"}, "values": {"sites": {"Ag1": {"Vzz_1e21_V_per_m2": 8.87, "asymmetry": 0.8}, "Ag2": {"Vzz_1e21_V_per_m2": 10.8, "asymmetry": 0.71}, "Ag3": {"Vzz_1e21_V_per_m2": 6.55, "asymmetry": 0.23}, "Ga": {"Vzz_1e21_V_per_m2": -1.72, "asymmetry": 0.0, "Vzz_axis": "along ⟨111⟩ (towards a neighbouring Se)", "isotope": "69Ga", "quadrupole_coupling_size_MHz": 7.11, "highest_NQR_line_MHz": 3.55}, "Se1": {"Vzz_1e21_V_per_m2": 6.54, "asymmetry": 0.0}, "Se2": {"Vzz_1e21_V_per_m2": 8.81, "asymmetry": 0.0}, "Se3": {"Vzz_1e21_V_per_m2": 3.37, "asymmetry": 0.0}, "Se4": {"Vzz_1e21_V_per_m2": -9.73, "asymmetry": 0.58}}}, "ground_state": {"method": "r²SCAN", "program": "dft", "energy_above_hull_meV_per_atom": 0, "magnetic_order": "none"}, "notes_on_the_results": {"notes": ["Among the atoms of Ga, Vzz lies along 4 different directions.", "By Löwdin's projections, Ga's p orbital along the axis of Vzz holds 0.60 electrons, and the two across it 0.60 each on average. These counts move charge from anions to cations, so they compare only between sites with like neighbours, and to about 0.03 electron. In our tests an imbalance of under 0.2 electron followed the gradient poorly."]}, "run_times": {"this_property": ["r²SCAN single point with electric field gradients (64 atoms, 32 k-points): 56 s on 16 vCPUs (AMD EPYC).", "r²SCAN single point (64 atoms, 32 k-points): 84 s on 16 vCPUs (AMD EPYC).", "Together these used 37 vCPU-minutes."]}}